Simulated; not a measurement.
{"formula": "In2GeSe", "space_group": "I-42d", "property": "surface energy and band edges", "of": {"face": "(1 0 1)", "terminations": ["Se, with In at 0.69 Å beneath it as cut", "In, with Ge at 0.57 Å beneath it as cut"]}, "method": {"name": "r²SCAN+rVV10 on a slab", "program": "dft"}, "notes": ["The cut breaks 7.1 In–Se (2.74 Å) and 2.4 In–Ge (2.59 Å) bonds per nm², for the two new faces together.", "The slab's two sides differ, so its energy and stress are their means, and any pair of numbers is in the order of the terminations.", "The slab is bare and stoichiometric. A learned potential (PET-OMat) chose its cut."], "caution": "Some of these results are doubtful; see the notes after them.", "structure": {"cell": {"a": 6.122, "c": 12.458}, "sites": [["In", "8d", 0.2283, 0.25, 0.125], ["Ge", "4a", 0, 0, 0], ["Se", "4b", 0, 0, 0.5]], "relaxed_in": "r²SCAN+rVV10", "starting_structure": "a calculated one from the Alexandria database", "slab": {"atoms": 32, "thickness_A": 22.0, "surface_cell": {"a": 6.12, "b": 7.59, "gamma": 113.8}}}, "values": {"mean_surface_energy_J_per_m2": null, "ionisation_energy_eV": null, "electron_affinity_eV": null}, "ground_state": {"method": "r²SCAN+rVV10", "program": "dft", "energy_above_hull_meV_per_atom": 15, "magnetic_order": "none"}, "notes_on_the_results": {"notes": ["As cut, the slab seems to have an electric field inside, from a polar cut or from charge that passes between its sides, and it wasn't relaxed. Another termination of this face needn't have one. Such a field tilts a slab's levels, and makes its energy depend on its thickness. So its figures are unreliable, and none is given as a value.", "The remaining notes are on the crystal's structure and ground state.", "In r²SCAN+rVV10, a gap as narrow as this crystal's is often half the real one, or less."], "on_the_method": {"known_error": "None applies, since it gives no value."}}, "run_times": {"this_property": ["The learned potential PET-OMat, first guess at the structure, which DFT may not use (8 atoms): 11 s on 4 vCPUs (AMD EPYC).", "The learned potential PET-OMat, screening and relaxations of candidate slabs, 3 runs (at most 128 atoms): from 48 s (1 face) to 4.3 min (13 faces) on 16 vCPUs, summing to 6.2 min.", "r²SCAN+rVV10 relaxation in a fixed cell, 8 runs (cell with vacuum): from 27 s (24 atoms, 9 k-points, 6 steps) to 2.8 min (64 atoms, 8 k-points, 8 steps) on 16 vCPUs (AMD EPYC), summing to 12 min.", "r²SCAN+rVV10 single point, 7 runs: from 20 s (8 atoms, 150 k-points) to 69 s (24 atoms, 16 k-points, cell with vacuum) on 4 vCPUs, summing to 5.0 min.", "r²SCAN+rVV10 single point, 16 runs: from 26 s (16 atoms, 84 k-points) to 5.9 min (64 atoms, 40 k-points, cell with vacuum) on 16 vCPUs (AMD EPYC), summing to 23 min.", "r²SCAN+rVV10 single point with band energies, 4 runs (cell with vacuum): from 62 s (32 atoms, 25 k-points, bands at 16 k-points) to 4.4 min (64 atoms, 12 k-points, bands at 17 k-points) on 16 vCPUs (AMD EPYC), summing to 9.9 min.", "r²SCAN+rVV10 single point with band energies (8 atoms, 75 k-points, bands at 1 k-point): 11 s on 4 vCPUs (AMD EPYC).", "HSE06 single point (8 atoms, 75 k-points): 15 s on 16 vCPUs (AMD EPYC).", "HSE06 single point with band energies (8 atoms, 75 k-points, bands at 3 k-points): 75 s on 16 vCPUs (AMD EPYC).", "HSE06 single point, 2 runs (24 atoms, 9 k-points, cell with vacuum): 8.6 to 10 min each on 16 vCPUs (AMD EPYC).", "HSE06 single point, 2 runs (48 atoms, 6 k-points, cell with vacuum): 36 min to 3.0 h each on 32 vCPUs (AMD EPYC).", "Together these used 135 vCPU-hours.", "These runs were for 5 cuts of its faces together."]}}